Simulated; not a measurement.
{"fragment": "SiIN(C(CH3)(NCH(CH3)2))(CH(CH3)2)", "formula": "SiC8H17N2I", "face": "CoSi(100)", "about": "Part of a network of reactions for the thermal atomic layer deposition of CoSi on itself. The slab was cut from the crystal at rev-vdW-DF2's lattice (a = 4.419 Å), and is 7.5 Å thick, with its lowest 50% of atoms held and Co and Si outermost. In rev-vdW-DF2 it had the lowest surface energy, by only 1 to 3%, of 29 endings of 6 low-index faces that aren't polar, each in its smallest cell, at chemical potentials midway between those of the film's equilibria with its two neighbouring solids. In rev-vdW-DF2's tests of this slab with Cl, CO and an adatom, a finer k-mesh than the energies' moved an energy of adsorption by up to 0.008 eV (0.5%), a wider cell (where the site was the same) by 0.005 eV (0.3%), and more held layers by 0.01 eV (0.7%), where the percentages are of those energies' mean size. The clean slab has no moment in rev-vdW-DF2, but r²SCAN+rVV10 has a magnetic state that is 20 meV an atom lower, which isn't used.", "method": "Plane-wave PAW DFT. rev-vdW-DF2 made the structures and vibrations, from starts that learned potentials proposed, and r²SCAN+rVV10, optB88-vdW and RPBE are single points on those structures. optB88-vdW is close kin to rev-vdW-DF2, so their agreement shows little, and RPBE has no dispersion, so it binds large fragments too weakly. A star marks what is adsorbed. Each fragment is alone in its cell on a clean face, where a film that grows is crowded and rough. Energies are electronic, with no zero-point energy unless they say so. The slab is Co64Si64, with its lowest 64 atoms held, in a cell of 1.56 nm² by 25 Å, with a dipole correction. Its k-mesh is 2×2 shifted for structures and 2×2 shifted for energies, which are extrapolated from a Gaussian smearing of 0.2 eV. Each energy had a search for lower electronic states. rev-vdW-DF2's also tested for a magnet, and the other methods have spin only where it found one. Free molecules and solids were relaxed in rev-vdW-DF2 too, in cells and meshes of their own, and each method has one cutoff for them and the slab. Atoms count as bonded within 1.22 times the sum of their covalent radii plus 0.1 Å, and hollows of different stacking aren't told apart. Wavenumbers are with the slab held still, so by the reduced mass the stretch of a bond to one of its atoms is too low, by up to about half where that atom is much the lighter.", "search": "The learned potential PET-MAD relaxed 112 starts, which were made by docking it at random sites. It then tried 96 changes to the lowest. Another learned potential relaxed 144 more starts. DFT relaxed 4 of the proposed structures.", "known_errors": ["Against 9 binding energies of H, O and small molecules on Ru, Rh and Ir, derived from measurements, the mean absolute error was 0.33 eV (29% of the mean size) in rev-vdW-DF2, 0.49 (43%) in r²SCAN+rVV10, 0.33 (29%) in optB88-vdW and 0.29 (25%) in RPBE. In rev-vdW-DF2, all of them were too strong. RPBE's error is mostly that of NH₃ and two alkanes, which it binds too weakly or not at all. In rev-vdW-DF2, 7 differences between them of over 0.2 eV (0.61 on average) were 25% off, and 100% had the right sign. So rev-vdW-DF2 missed our pass mark (0.2 eV and 25%, with differences under 50% off and 85% right in sign). Trends between faces are barely tested. No measured case had a halogen, a precursor or a large ligand, or was on Mo or a compound.", "A random 75 early fragments were searched again, about three times as hard and from another seed. In rev-vdW-DF2 that found a state over 0.1 eV lower (3% of a mean formation energy) in 6 of them, by at most 0.8 eV. The larger ones among them had had about 50 to 65 starts on PET-MAD, where later ones have 112."], "first_starts_that_became_something_else_on_PET-MAD": {"[CH3][CH]([CH3])[N]1[C]2([CH3])[N]([CH]([CH3])[CH3])[Si]12[I]*": 21, "SiN(C(CH3)(NCH(CH3)2))(CH(CH3)2)* + I*": 15, "[CH3][CH]([CH3])[N]1[Si]2[N]([CH]([CH3])[CH3])[C]12[CH3]* + I*": 6, "cyclo[C(CH3)(NCH(CH3)2)N(CH(CH3)2)SiI]*": 2, "others": 2}, "formation_energy_eV": {"reaction": "8 CH4(g) + 2 NH3(g) + SiH4(g) + HI(g) → SiIN(C(CH3)(NCH(CH3)2))(CH(CH3)2)* + 13 H2(g)", "rev-vdW-DF2": 3.12, "r²SCAN+rVV10": 3.76, "optB88-vdW": 3.06, "RPBE": 7.29, "range": "4.23 eV, 98% of their mean size (0.70 eV without RPBE)", "signs": "agree"}, "in_rev-vdW-DF2": {"bonded": "N to 1 Si; H to 1 Co; Si to 2 Co and 3 Si; I to 1 Co", "bonds_to_the_slab_Å": {"N6–Si(s)": [1.97], "H8–Co(s)": [1.82], "Si18–Co(s)": [2.19, 2.27], "Si18–Si(s)": [2.62, 2.72, 2.91], "I19–Co(s)": [2.67]}, "own_bonds_Å": {"C1–C5": 1.5, "C5–N6": 1.33, "N6–C7": 1.49, "C7–C9": 1.53, "C7–C13": 1.53, "C5–N17": 1.35, "N17–Si18": 1.82, "Si18–I19": 2.71, "N17–C20": 1.49, "C20–C22": 1.53, "C20–C26": 1.53}, "bader_charge_e": -0.12, "bader_charges_e": {"C1": 0.02, "C5": 1.02, "N6": -1.32, "C7": 0.33, "C9": 0.02, "C13": 0.02, "N17": -1.42, "Si18": 1.08, "I19": -0.36, "C20": 0.31, "C22": 0.02, "C26": 0.02}, "work_function_eV": {"clean": 4.79, "with_it": 3.7}, "d_band_centre_of_the_bonded_atoms_when_clean_eV": -1.12, "largest_move_of_a_slab_atom_Å": 0.23, "wavenumbers_cm-1": "42 51 58 70 75 84 93 111 119 134 165 173 186 196 207 231 240 246 251 272 291 298 320 371 401 413 430 467 510 568 571 717 770 828 872 887 903 916 929 933 989 1012 1040 1093 1108 1114 1119 1154 1171 1198 1302 1309 1319 1344 1350 1355 1370 1371 1407 1422 1423 1427 1433 1439 1443 1445 1445 1456 1460 1489 2608 2898 2936 2940 2942 2946 2973 3002 3004 3008 3010 3012 3019 3025 3028 3052 3091", "poses_and_their_eV_above_it_on_the_structures_mesh": [["N to 1 Si; H to 1 Co; Si to 2 Co and 3 Si; I to 1 Co", 0.0], ["N to 1 Co; Si to 2 Co and 2 Si; I to 1 Co", 0.07], ["N to 1 Co; Si to 2 Co and 2 Si; I to 1 Co", 0.12]], "structure_Å": "C1 0.00 0.00 4.46; H2 -0.13 -0.89 5.08; H3 -0.61 0.81 4.89; H4 1.05 0.32 4.50; C5 -0.42 -0.28 3.04; N6 -0.69 0.68 2.17; C7 -0.87 2.11 2.57; H8 -1.00 2.65 1.59; C9 0.38 2.78 3.16; H10 0.48 2.61 4.24; H11 0.30 3.86 3.00; H12 1.28 2.43 2.65; C13 -2.15 2.38 3.36; H14 -3.02 1.93 2.85; H15 -2.12 1.99 4.38; H16 -2.31 3.47 3.41; N17 -0.54 -1.55 2.61; Si18 -1.77 -1.95 1.34; I19 -4.00 -1.04 2.60; C20 0.19 -2.73 3.17; H21 0.25 -3.41 2.30; C22 -0.61 -3.46 4.25; H23 -0.08 -4.39 4.51; H24 -0.73 -2.87 5.16; H25 -1.60 -3.73 3.87; C26 1.64 -2.42 3.57; H27 2.12 -1.74 2.85; H28 2.21 -3.36 3.57; H29 1.73 -1.99 4.58; Si(s) -0.53 0.43 0.23; Co(s) -1.59 2.56 -0.13; Co(s) -2.12 -1.15 -0.76; Si(s) 0.02 -2.13 -0.70; Si(s) -3.76 -2.83 -0.12; Co(s) -1.58 -3.67 -0.01; Co(s) -4.68 -0.68 0.04"}, "run_times": ["a search for a fragment's poses with the learned potential PET-MAD (157 atoms): 2,014 s on 16 vCPUs (Intel Xeon).", "relaxations with a learned potential, and not DFT (157 atoms): 40 s on one shared H100.", "rev-vdW-DF2 relaxation of a slab, 5 runs (128 to 157 atoms): 64 to 2,101 s each on 16 vCPUs (AMD EPYC, Intel Xeon).", "rev-vdW-DF2 single point on a slab, with a search for lower electronic states, 4 runs (128 to 157 atoms): 55 to 5,592 s each on 16 vCPUs (AMD EPYC, Intel Xeon).", "r²SCAN+rVV10 single point on a slab, with a search for lower electronic states, 2 runs (128 to 157 atoms): 196 to 224 s each on 16 vCPUs (AMD EPYC).", "optB88-vdW single point on a slab, with a search for lower electronic states, 2 runs (128 to 157 atoms): 63 to 64 s each on 16 vCPUs (AMD EPYC, Intel Xeon).", "RPBE single point on a slab, with a search for lower electronic states, 2 runs (128 to 157 atoms): 44 to 218 s each on 16 vCPUs (AMD EPYC, Intel Xeon).", "rev-vdW-DF2 force constants of an adsorbate by finite differences in the DFT code, 5 runs (157 atoms): 826 to 2,928 s each on 16 vCPUs (AMD EPYC, Intel Xeon)."]}